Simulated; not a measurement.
{"formula": "La2Pd6As", "space_group": "R-3m", "property": "electric field gradients and quadrupole couplings", "method": {"name": "r²SCAN", "program": "dft", "known_error": "In our tests on 74 crystals, 83 quadrupole couplings of various elements lay typically 10% from the measured ones, and within 25% four times in five, though small ones can be far off."}, "notes": ["The gradients are for atoms at rest. Vzz is the tensor's principal value of largest size. A coupling is the size of eQVzz/h, for the isotope's tabulated quadrupole moment Q (Stone, IAEA, INDC(NDS)-0833, 2021)."], "caution": "Some of these results are doubtful; see the notes after them.", "structure": {"cell": {"a": 5.786, "c": 17.79}, "sites": [["La", "6c", 0, 0, 0.268], ["Pd", "18h", 0.1622, 0.8378, 0.563], ["As", "3a", 0, 0, 0]], "relaxed_in": "r²SCAN", "starting_structure": "a guess, made by putting other elements into another crystal's structure, and relaxing or resizing it with learned potentials"}, "values": {"sites": {"La": {"Vzz_1e21_V_per_m2": -1.25, "asymmetry": 0.0, "isotope": "139La", "quadrupole_coupling_size_MHz": 6.25, "highest_NQR_line_MHz": 1.34}, "Pd": {"Vzz_1e21_V_per_m2": null}, "As": {"Vzz_1e21_V_per_m2": 1.6, "asymmetry": 0.0, "Vzz_axis": "along c", "isotope": "75As", "quadrupole_coupling_size_MHz": 12.0, "highest_NQR_line_MHz": 6.01}}}, "ground_state": {"method": "r²SCAN", "program": "dft", "energy_above_hull_meV_per_atom": 26, "magnetic_order": "none"}, "notes_on_the_results": {"notes": ["In 10²¹ V/m², Vzz comes out as +10.8 (asymmetry 0.64) at Pd. That isn't given as a value, since it's what is left of large parts that cancel, on which our codes have disagreed.", "By Löwdin's projections, As's p orbital along the axis of Vzz holds 1.22 electrons, and the two across it 1.25 each on average. These counts move charge from anions to cations, so they compare only between sites with like neighbours, and to about 0.03 electron. In our tests an imbalance of under 0.2 electron followed the gradient poorly.", "At La, a coarser mesh of k-points may change the gradient by up to a quarter, or by 0.04 × 10²¹ V/m² where it is small.", "The remaining notes are on the crystal's structure and ground state.", "Learned potentials relaxed some other structures of this formula and put them higher, and DFT didn't calculate them, so one may still be lower."]}, "run_times": {"this_property": ["r²SCAN single point with electric field gradients, 2 runs (9 atoms): 11 s (11×11×11 k-mesh) and 20 s (14×14×14 k-mesh) on 16 vCPUs (AMD EPYC).", "r²SCAN single point (9 atoms, 675 k-points): 24 s on 4 vCPUs (AMD EPYC).", "Together these used 9.9 vCPU-minutes."]}}